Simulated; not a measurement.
{"formula": "BaSr5O6", "space_group": "C2/m", "property": "surface energy and band edges", "of": {"face": "(1 0 -1)", "termination": "BaSr5O6, with BaSr5O6 at 2.61 Å beneath it as cut"}, "method": {"name": "r²SCAN on a slab, with HSE06 for the band edges that are marked so", "program": "dft", "known_error": "In our tests on ten faces, ionisation energies were on average 0.4 eV off in HSE06 and 0.8 in r²SCAN, and up to 1.1 and 1.7 too low (MgO), and seven faces' affinities 0.3 and 0.4 eV off on average, and up to 0.9 and 1.2; the surface energy is untested."}, "notes": ["The band edges are the crystal's own, and leave out the face's states in the gap.", "The cut breaks 12.2 Sr–O (2.53 to 2.63 Å) and 2.4 Ba–O (2.70 Å) bonds per nm², for the two new faces together.", "The slab is bare and stoichiometric. A learned potential (PET-OMat) chose its cut and starting positions, from which r²SCAN relaxed it, with its middle held. A reconstruction may have been missed.", "The remaining notes are on the crystal's structure and ground state.", "The gap in r²SCAN is typically 20 to 30% too narrow, by our tests."], "caution": "Some of these results are doubtful; see the notes after them.", "structure": {"cell": {"a": 6.405, "b": 11.094, "c": 6.397, "beta": 109.5}, "sites": [["Ba", "2a", 0, 0, 0], ["Sr", "2d", 0, 0.5, 0.5], ["Sr", "4g", 0, 0.3335, 0], ["Sr", "4h", 0, 0.1682, 0.5], ["O", "4i", 0.2595, 0, 0.7438], ["O", "8j", 0.2426, 0.3275, 0.7458]], "relaxed_in": "r²SCAN", "starting_structure": "a calculated one from the Alexandria database", "slab": {"atoms": 72, "thickness_A": 15.7, "surface_cell": {"a": 7.39, "b": 11.09, "gamma": 90.0}}}, "values": {"surface_energy_J_per_m2": 0.57, "ionisation_energy_eV": 3.8, "electron_affinity_eV": 0.35, "ionisation_energy_hse06_eV": 4.42, "electron_affinity_hse06_eV": -0.02, "gap_at_face_eV": 2.91, "filled_surface_states_above_valence_top_eV": 0.16, "empty_surface_states_below_conduction_bottom_eV": 0.37, "tensile_surface_stress_averaged_over_directions_N_per_m": 1.7, "outer_atoms_move_out_from_slab_middle_A": {"O": -0.1, "Ba": 0.15, "Sr": -0.06}}, "ground_state": {"method": "r²SCAN", "program": "dft", "energy_above_hull_meV_per_atom": 16, "magnetic_order": "none"}, "notes_on_the_results": {"notes": ["The lowest of the face's empty states lies only 0.73 eV under the vacuum level, and so may reach well outside the face."]}, "run_times": {"this_property": ["The learned potential PET-OMat, first guess at the structure, which DFT may not use (12 atoms): 8 s on 4 vCPUs (AMD EPYC).", "The learned potential PET-OMat, screening and relaxations of candidate slabs, 3 runs (at most 128 atoms): from 50 s (1 face) to 3.4 min (17 faces) on 16 vCPUs (AMD EPYC), summing to 5.2 min.", "r²SCAN relaxation in a fixed cell (48 atoms, 4 k-points, cell with vacuum, 4 steps): 2.1 min on 4 vCPUs (Intel Xeon).", "r²SCAN relaxation in a fixed cell, 5 runs (cell with vacuum): from 16 s (48 atoms, 6 k-points, 4 steps) to 70 s (72 atoms, 6 k-points, 4 steps) on 16 vCPUs, summing to 3.0 min.", "r²SCAN single point, 6 runs: from 9 s (12 atoms, 60 k-points) to 59 s (48 atoms, 4 k-points, cell with vacuum) on 4 vCPUs, summing to 2.9 min.", "r²SCAN single point, 5 runs (cell with vacuum): from 16 s (48 atoms, 4 k-points) to 32 s (60 atoms, 12 k-points) on 16 vCPUs, summing to 2.1 min.", "r²SCAN single point (48 atoms, 6 k-points, cell with vacuum): 3 s on one H100 GPU.", "r²SCAN single point with band energies, 3 runs (cell with vacuum): from 60 s (72 atoms, 6 k-points, bands at 14 k-points) to 97 s (72 atoms, 6 k-points, bands at 17 k-points) on 16 vCPUs (AMD EPYC), summing to 3.7 min.", "r²SCAN single point with band energies, 2 runs (12 atoms, bands at 1 k-point): 7 s (3×3×3 k-mesh) and 10 s (36 k-points) on 4 vCPUs (AMD EPYC).", "HSE06 single point with band energies (12 atoms, 3×3×3 k-mesh, bands at 3 k-points): 17 s on 16 vCPUs (AMD EPYC).", "HSE06 single point, 3 runs (4 k-points, cell with vacuum): from 8.8 min (36 atoms) to 24 min (48 atoms) on 16 vCPUs (AMD EPYC), summing to 51 min.", "Together these used 18 vCPU-hours and 3 s of an H100.", "These runs were for 3 cuts of its faces together."]}}